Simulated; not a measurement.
{"formula": "Ba2PdCu", "space_group": "R3m", "property": "electric field gradients and quadrupole couplings", "method": {"name": "r²SCAN+rVV10", "program": "our DFT code", "known_error": "In our tests on 74 crystals, 83 quadrupole couplings of various elements lay typically 10% from the measured ones, and within 25% four times in five, though small ones can be far off."}, "notes": ["The gradients are for atoms at rest. Vzz is the tensor's principal value of largest size. A coupling is the size of eQVzz/h, for the isotope's tabulated quadrupole moment Q (Stone, IAEA, INDC(NDS)-0833, 2021). A site's number counts its element's sites in the structure's order.", "The gradient at Pd is what is left of large parts that cancel. In our repeats of gradients over 0.3 × 10²¹ V/m² that passed our other checks, our DFT code's and VASP's sizes differed by over a quarter at 3 of 36 sites of Pd and 12 of 55 of Pt."], "caution": "Some of these results are doubtful; see the notes after them.", "structure": {"cell": {"a": 4.487, "c": 24.884}, "sites": [["Ba", "3a", 0, 0, 0], ["Ba", "3a", 0, 0, 0.1631], ["Pd", "3a", 0, 0, 0.4146], ["Cu", "3a", 0, 0, 0.7483]], "relaxed_in": "r²SCAN+rVV10", "starting_structure": "a calculated one from the Alexandria database"}, "values": {"sites": {"Ba1": {"Vzz_1e21_V_per_m2": -3.85, "asymmetry": 0.0, "isotope": "137Ba", "quadrupole_coupling_size_MHz": 22.0, "highest_NQR_line_MHz": 11.0}, "Ba2": {"Vzz_1e21_V_per_m2": -3.7, "asymmetry": 0.0, "isotope": "137Ba", "quadrupole_coupling_size_MHz": 21.1, "highest_NQR_line_MHz": 10.6}, "Pd": {"Vzz_1e21_V_per_m2": 9.42, "asymmetry": 0.0, "isotope": "105Pd", "quadrupole_coupling_size_MHz": 150, "highest_NQR_line_MHz": 45.1}, "Cu": {"Vzz_1e21_V_per_m2": 6.7, "asymmetry": 0.0, "Vzz_axis": "along c", "isotope": "63Cu", "quadrupole_coupling_size_MHz": 35.7, "highest_NQR_line_MHz": 17.8}}}, "ground_state": {"method": "r²SCAN+rVV10", "program": "our DFT code", "energy_above_hull_meV_per_atom": 14, "magnetic_order": "none"}, "notes_on_the_results": {"notes": ["By Löwdin's projections, Cu's d orbitals hold 9.78 electrons, and dxy + dx²−y² − (dxz + dyz)/2 − dz² is 0.00, with z along the axis of Vzz. These counts move charge from anions to cations, so they compare only between sites with like neighbours, and to about 0.03 electron. A positive imbalance makes Vzz more positive, but uneven p orbitals, which aren't counted, often outweigh it.", "At Ba1, Ba2 and Pd, a coarser mesh of k-points may change the gradient by up to a quarter, or by 0.04 × 10²¹ V/m² where it is small."]}, "run_times": {"this_property": ["Our DFT code, r²SCAN+rVV10 single point with electric field gradients, 2 runs (4 atoms): 19 s (2,916 k-points) and 47 s (8,000 k-points) on 16 vCPUs (AMD EPYC).", "Our DFT code, r²SCAN+rVV10 single point (4 atoms, 1,728 k-points): 47 s on 4 vCPUs (AMD EPYC).", "Together these used 21 vCPU-minutes."]}}